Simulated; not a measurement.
{"formula": "Sc4HfAl5", "space_group": "P4/mmm", "property": "electric field gradients and quadrupole couplings", "method": {"name": "r²SCAN", "program": "dft", "known_error": "In our tests on 74 crystals, none a known magnet or with a U, 83 quadrupole couplings lay typically 10% from the measured ones, but small ones can be far off, and in four salts with nearly degenerate d orbitals Fe's Mössbauer splittings were mostly 1.6 to 3 times too large."}, "notes": ["The gradients are for atoms at rest. Vzz is the tensor's principal value of largest size. A coupling is the size of eQVzz/h, for the isotope's tabulated quadrupole moment Q (Stone, IAEA, INDC(NDS)-0833, 2021). A site's number counts its element's sites in the structure's order.", "Spin–orbit coupling is left out, which can move the gradients at and beside Hf. In our tests it moved some heavy elements' by next to nothing, and Bi's in Bi₂Se₃ by over half.", "The gradients are those of the magnetic state, whose order, uneven filling of the orbitals or slight distortion can give a site a gradient or an asymmetry that the structure's symmetry forbids. Where it makes a site's atoms differ, the largest is given. An NQR line leaves out the hyperfine field of that order, which would split it."], "caution": "Some of these results are doubtful; see the notes after them.", "values": {"sites": {"Sc1": {"Vzz_1e21_V_per_m2": 0.11, "asymmetry": 0.0, "isotope": "45Sc", "quadrupole_coupling_size_MHz": 0.565, "highest_NQR_line_MHz": 0.121}, "Sc2": {"Vzz_1e21_V_per_m2": 0.15, "asymmetry": 0.0, "isotope": "45Sc", "quadrupole_coupling_size_MHz": 0.79, "highest_NQR_line_MHz": 0.169}, "Hf": {"Vzz_1e21_V_per_m2": 11.5, "asymmetry": 0.0, "isotope": "177Hf", "quadrupole_coupling_size_MHz": 939, "highest_NQR_line_MHz": 201}, "Al1": {"Vzz_1e21_V_per_m2": -2.37, "asymmetry": 0.0, "Vzz_axis": "along c", "isotope": "27Al", "quadrupole_coupling_size_MHz": 8.41, "highest_NQR_line_MHz": 2.52}, "Al2": {"Vzz_1e21_V_per_m2": -2.44, "asymmetry": 0.0, "Vzz_axis": "along c", "isotope": "27Al", "quadrupole_coupling_size_MHz": 8.66, "highest_NQR_line_MHz": 2.6}, "Al3": {"Vzz_1e21_V_per_m2": -2.35, "asymmetry": 0.0, "Vzz_axis": "along c", "isotope": "27Al", "quadrupole_coupling_size_MHz": 8.32, "highest_NQR_line_MHz": 2.5}}}, "structure": {"cell": {"a": 3.037, "c": 20.793}, "sites": [["Sc", "2g", 0, 0, 0.1991], ["Sc", "2g", 0, 0, 0.3996], ["Hf", "1a", 0, 0, 0], ["Al", "1d", 0.5, 0.5, 0.5], ["Al", "2h", 0.5, 0.5, 0.0979], ["Al", "2h", 0.5, 0.5, 0.2994]], "relaxed_in": "r²SCAN", "starting_structure": "a calculated one from the Alexandria database"}, "ground_state": {"method": "r²SCAN", "program": "dft", "energy_above_hull_meV_per_atom": 22, "magnetic_order": "antiferromagnetic", "kind_of_order_is_decided_in_this_method": false}, "notes_on_the_results": {"notes": ["By Löwdin's projections, Al1's p orbital along the axis of Vzz holds 1.00 electrons, and the two across it 0.78 each on average; Al2's p orbital along the axis of Vzz holds 0.96 electrons, and the two across it 0.75 each on average; Al3's p orbital along the axis of Vzz holds 1.00 electrons, and the two across it 0.78 each on average. These counts move charge from anions to cations, so they compare only between sites with like neighbours, and to about 0.03 electron. In our tests such counts followed large changes of a gradient, but not always those of about 10%.", "At Sc1, Sc2 and Hf, a coarser mesh of k-points may change the gradient by up to a quarter, or by 0.04 × 10²¹ V/m² where it is small.", "The remaining notes are on the crystal's structure and ground state.", "The magnetic order is undecided, since the lowest states are too close to rank with confidence. DFT often gives a metal weak moments that the real one lacks, so this one's may not be real."]}, "run_times": {"this_property": ["r²SCAN single point with electric field gradients, 2 runs (10 atoms, spin-polarised): 57 s (968 k-points) and 77 s (2,166 k-points) on 16 vCPUs (AMD EPYC).", "r²SCAN single point (10 atoms, 512 k-points, spin-polarised): 19 s on 16 vCPUs (AMD EPYC).", "Together these used 41 vCPU-minutes."]}}